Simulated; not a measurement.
{"formula": "CaRh2Zn4", "space_group": "P4_2/mnm", "property": "relaxed structure and formation energy", "method": {"name": "r²SCAN", "program": "dft", "known_error": "On alloys and other crystals with few anions or none in our tests, it missed measured formation enthalpies by 0.05 eV per atom and volumes by 1.5% on average. Its competing phases and elements may have used any of our builds. Put on one zero, their energies agreed within 0.13 meV per atom in nine of ten, but about one magnetic run in fifty ended in another state."}, "notes": ["A learned potential took the relaxation's first steps, and DFT finished it. No distortion of lower symmetry was looked for, except any that an order of spins or orbitals brings, so the crystal may be unstable against one.", "The hull is built from a list of measured and predicted phases of these elements, in the same method. Most of those were relaxed by a learned potential and then loosely by DFT, which in a few left the potential's cell as it was.", "In our tests the cohesive energies of 22 transition metals missed by 0.4 eV per atom on average, and a compound carries its elements' errors in proportion.", "The states at the Fermi level are averaged over about 0.1 eV.", "The formation energy is relative to fcc Ca, fcc Rh and hcp Zn.", "Our list of phases has no other structure of this formula, so none was compared."], "structure": {"cell": {"a": 7.514, "c": 4.08}, "sites": [["Ca", "2a", 0, 0, 0], ["Rh", "4f", 0.2751, 0.2751, 0], ["Zn", "8i", 0.1502, 0.592, 0]], "relaxed_in": "r²SCAN", "before_relaxation": {"source": "a calculated one from the Alexandria database", "space_group": "P4_2/mnm", "cell": {"a": 7.641, "c": 4.105}, "sites": [["Ca", "2a", 0, 0, 0], ["Rh", "4f", 0.279, 0.279, 0], ["Zn", "8i", 0.1517, 0.5917, 0]]}}, "values": {"formation_energy_eV_per_atom": -0.398, "energy_above_hull_meV_per_atom": 89, "cohesive_energy_eV_per_atom": 3.09, "band_gap_eV": 0.0, "states_at_fermi_level_per_eV_per_atom": 0.38, "unenhanced_sommerfeld_coefficient_mJ_per_K2_per_mol_of_atoms": 0.89, "density_g_per_cm3": 7.32, "volume_Å3_per_atom": 16.45, "magnetic_order": "none", "dimensions_of_bonding": 3, "is_polar": false, "nearest_neighbours_Å": {"Rh–Zn": 2.52, "Ca–Rh": 2.92}, "neighbours": {"Ca": "6 Rh (2 at 2.92 and 4 at 3.14 Å) and 12 Zn (4 at 3.27 and 8 at 3.40 Å)", "Rh": "6 Zn (4 at 2.52 and 2 at 2.56 Å) and 3 Ca (1 at 2.92 and 2 at 3.14 Å)", "Zn": "3 Rh (2 at 2.52 and 1 at 2.56 Å), 6 Zn (1 at 2.65, 1 at 2.74 and 4 at 2.77 Å) and 3 Ca (1 at 3.27 and 2 at 3.40 Å) [1 more Rh at 3.35 Å]"}, "lowest_mixture_of_other_formulas": [{"formula": "CaRh2Zn3", "space_group": "P6/mmm", "share_of_atoms": 0.75, "formation_energy_eV_per_atom": -0.538, "structure_is_by_analogy": true}, {"formula": "RhZn3", "space_group": "I4/mmm", "share_of_atoms": 0.143, "formation_energy_eV_per_atom": -0.386, "structure_is_from": "Alexandria"}, {"formula": "CaZn5", "space_group": "P6/mmm", "share_of_atoms": 0.107, "formation_energy_eV_per_atom": -0.263, "structure_is_from": "the Materials Project"}], "energy_above_that_mixture_meV_per_atom": 89}, "notes_on_the_results": {"notes": ["No lower state came from starting with parallel or opposed spins."]}, "run_times": {"relaxation_and_ground_state": ["The learned potential PET-MAD, first guess at the structure, which DFT may not use (14 atoms): 12 s on 4 vCPUs (AMD EPYC).", "r²SCAN single point, 7 runs (14 atoms): from 18 s (54 k-points, spin-polarised) to 52 s (384 k-points) on 4 vCPUs (Intel Xeon), summing to 3.8 min.", "r²SCAN single point, 5 runs (spin-polarised, light settings): from 7 s (14 atoms, 160 k-points) to 18 s (28 atoms, 96 k-points) on 16 vCPUs (AMD EPYC), summing to 68 s.", "r²SCAN relaxation (14 atoms, 160 k-points, 5 steps): 7 s on 16 vCPUs (AMD EPYC).", "r²SCAN single point with band energies (14 atoms, 192 k-points, bands at 118 k-points): 15 s on 16 vCPUs (AMD EPYC).", "Together these used 40 vCPU-minutes."]}}